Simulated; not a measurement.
{"material": "amorphous SiO₂/largely crystalline HfO₂ with an oxide layer of 75% Tl and 25% Al", "family": "dipole layers between amorphous silica and largely crystalline hafnia", "design": {"dopant": "Al", "codopant": "Tl", "share": 75}, "added_cations_1e14_per_cm2": {"Al": 1.81, "Tl": 5.44}, "method": "Learned potentials made this structure. NEP89 quenched the two films, and PET-MAD relaxed them, and then, with every mass set to 25 u, melted the middle of the stack at 5000 K, held it at 3200 K for 4.5 ps, cooled it to 1400 K in 9 ps and then to 100 K, and relaxed it. r²SCAN at 500 eV (PAW, Γ point, dipole correction) then relaxed it for up to 12 steps, towards 0.12 eV/Å. Atoms tagged 0 stayed where the potentials put them, and those tagged 2 moved as one body. The undoped stacks' and crystalline oxides' values were calculated beforehand in the DFT code, with the same PAW files. A threshold shift is the vacuum step of a blank, which is the same stack with a layer of HfO₂, less this stack's.", "check_against_measurements": "This method missed its check: for six elements, differences between mean shifts were 0.32 V off, where 0.25 was allowed and predicting no change gives 0.44. That supports a large change's direction, and not its size. The other quantities are unchecked. Measured with Al alone, in other stacks: +40 mV for each 10¹⁴/cm² (Suarez-Segovia et al., IEEE Electron Device Letters), and +0.12 V for 0.56 nm of its oxide (Zheng et al., IEEE Transactions on Electron Devices, 2022). No measured shift was compared for Tl.", "limits": "There is no silicon channel, gate metal or fixed charge, and the layer was put at the interface by hand. The potentials have no explicit long-range electrostatics. PET-MAD's energies favour large dipoles more than r²SCAN's do, so it probably exaggerates differences between layers. The slab's free faces can set its gap. The melt's height is fixed by an assumed volume for each oxide, which the added thickness mostly repeats.", "note": "This is one small glass. Its step scatters from glass to glass by 0.6 to 1.2 V, depending on the layer, so only the mean of many is a prediction. A state's shares are as the DFT code divides it among the atoms, and another division would give other shares.", "zero_of_the_shifts": "The blank only adds HfO₂ to HfO₂, which should shift nothing, yet its vacuum step lies 0.26 ± 0.05 V from that of the stack with no layer, for an unknown cause. So the zero of these shifts is unsure by about that much, and those from the blank were mostly more negative than the measured ones.", "threshold_shift_of_all_cells_V": {"mean": -1.077, "standard_error": 0.091, "cells": 123, "mean_from_the_stack_with_no_layer": -0.815}, "r2SCAN": {"vacuum_step_hafnia_less_silica_eV": -1.38, "slab_gap_eV": 3.403, "highest_filled_state_shares": {"O": 0.67, "Si": 0.0, "Hf": 0.05, "Tl": 0.27, "Al": 0.0}, "lowest_empty_state_shares": {"O": 0.32, "Si": 0.0, "Hf": 0.1, "Tl": 0.57, "Al": 0.0}, "threshold_shift_V": 0.404, "largest_force_left_eV_per_angstrom": 0.114, "dopants": {"Al": {"effective_coordination_number": 4.63, "oxygen_bond_angstrom": 1.855, "share_of_its_oxygens_on_Si": 0.0, "share_of_its_oxygens_on_Hf": 1.0}, "Tl": {"effective_coordination_number": 3.94, "oxygen_bond_angstrom": 2.66, "share_of_its_oxygens_on_Si": 0.19, "share_of_its_oxygens_on_Hf": 0.9}}, "Si_O_Si_bridges": 46, "oxygens_on_one_Si": 4, "O_O_bonds": 0}, "structure_from_the_learned_potentials": {"cell_angstrom": [10.5, 10.5, 29.0], "elements": "O O O O O O Si O Si Si Si O O O O O Si Si Si O O O O O O Si Si Si O O O Si O O O O Si O O O O Si O O O O Si Si O O Si Si O O Si O O O O O Si Si Si Si O O O Si O O O Si O O Hf O O Hf O Hf O O O Hf O Hf O O O O Hf O Hf Hf Hf Hf O O O O O O Hf O O O Hf O Hf O O O O Hf O O Hf Hf O O O Hf O O Hf O Hf O O O Hf Hf O O O Hf Hf O O O O Hf O O Tl Tl Tl O O Tl Al O O O Al O Tl Tl", "tags": "10111001101101000101001001100010000101111001000010001111001111100101010121112212222122111221211121121122211112112222121221122112211122122111222111111111111111", "positions_angstrom": [[7.88, 2.687, 9.776], [5.072, 6.774, 6.504], [3.936, 6.551, 10.566], [8.248, 4.173, 11.875], [0.25, 8.428, 12.12], [7.881, 7.636, 6.167], [1.552, 8.604, 6.509], [6.108, 7.86, 11.017], [3.029, 5.54, 9.706], [4.148, 9.952, 6.342], [7.368, 0.291, 11.548], [4.374, 6.966, 13.101], [2.979, 3.093, 6.411], [4.269, 2.104, 12.232], [3.766, 5.393, 8.234], [9.77, 1.144, 8.598], [4.413, 2.364, 6.642], [4.574, 7.625, 11.57], [8.202, 1.289, 9.002], [3.199, 4.057, 10.405], [1.189, 4.68, 7.993], [5.832, 3.13, 6.334], [9.956, 6.996, 14.26], [2.469, 7.542, 7.374], [9.342, 5.638, 5.446], [0.262, 6.981, 12.881], [4.267, 0.101, 11.862], [9.357, 4.074, 5.892], [6.7, 7.83, 8.358], [0.802, 9.751, 7.373], [1.519, 6.239, 9.77], [0.252, 5.694, 8.854], [4.373, 0.968, 5.794], [9.897, 6.681, 7.853], [2.63, 5.498, 5.911], [7.633, 6.012, 10.16], [3.447, 0.871, 8.796], [5.911, 10.331, 12.002], [0.322, 9.906, 10.013], [5.776, 3.778, 11.064], [9.855, 6.104, 11.886], [7.42, 2.819, 6.614], [1.883, 1.278, 8.612], [3.815, 4.484, 12.875], [0.444, 3.66, 5.804], [4.423, 2.023, 8.231], [1.805, 4.212, 6.536], [0.62, 0.262, 8.612], [8.7, 8.283, 10.188], [3.784, 10.035, 7.934], [9.432, 7.019, 6.313], [6.34, 7.835, 6.781], [3.796, 9.014, 11.61], [9.814, 4.77, 9.748], [7.247, 7.557, 9.885], [0.449, 4.995, 16.154], [8.34, 2.939, 5.206], [7.462, 1.465, 7.548], [1.773, 6.36, 13.038], [3.773, 0.628, 10.36], [4.238, 3.593, 11.578], [8.873, 5.316, 10.929], [3.234, 5.832, 13.596], [3.541, 6.37, 6.959], [8.438, 3.956, 7.29], [7.471, 0.178, 9.906], [2.795, 9.296, 5.636], [7.24, 3.113, 11.2], [5.598, 9.187, 6.216], [8.771, 10.091, 12.0], [0.24, 7.899, 5.77], [9.784, 9.17, 11.047], [7.722, 3.121, 21.776], [8.165, 4.953, 15.809], [10.1, 8.58, 18.455], [8.765, 10.169, 18.098], [7.722, 10.122, 21.776], [3.884, 1.368, 22.273], [3.431, 1.318, 20.013], [1.218, 6.617, 23.368], [7.766, 1.37, 23.733], [10.25, 6.619, 21.974], [10.25, 3.118, 21.976], [2.585, 3.195, 19.583], [2.513, 4.867, 23.744], [1.219, 3.117, 23.368], [6.135, 2.91, 17.871], [8.758, 1.399, 20.056], [0.738, 2.305, 16.69], [7.766, 4.869, 23.731], [6.473, 3.116, 23.362], [8.877, 8.369, 20.176], [9.136, 4.868, 22.26], [7.32, 3.033, 19.632], [9.602, 6.356, 16.099], [4.808, 1.202, 18.075], [0.072, 1.367, 23.789], [0.719, 10.438, 18.628], [3.351, 2.74, 17.772], [5.326, 1.366, 23.794], [0.751, 2.621, 19.352], [3.846, 0.181, 13.488], [1.219, 10.116, 23.369], [0.072, 4.868, 23.79], [2.472, 6.62, 21.787], [4.191, 7.12, 18.082], [2.877, 6.542, 19.432], [7.385, 5.047, 19.802], [9.948, 1.602, 18.105], [10.248, 10.117, 21.977], [6.079, 3.008, 14.839], [2.725, 2.769, 14.925], [4.997, 10.117, 21.981], [6.473, 6.616, 23.362], [2.513, 1.37, 23.745], [5.326, 8.366, 23.794], [4.414, 2.001, 14.385], [9.136, 1.368, 22.261], [6.172, 1.272, 19.773], [2.471, 3.122, 21.785], [7.723, 6.621, 21.775], [2.342, 9.946, 19.669], [1.36, 7.992, 19.366], [2.514, 8.369, 23.742], [3.885, 8.367, 22.271], [8.626, 1.653, 16.176], [7.418, 10.104, 19.625], [5.326, 4.867, 23.793], [7.765, 8.368, 23.73], [3.721, 4.844, 20.216], [7.394, 3.209, 16.307], [2.067, 3.872, 16.442], [0.072, 8.366, 23.79], [4.997, 3.117, 21.981], [3.779, 8.436, 20.185], [6.473, 10.116, 23.363], [9.136, 8.367, 22.26], [8.806, 6.855, 18.153], [3.577, 9.932, 18.144], [10.473, 8.154, 16.619], [4.997, 6.616, 21.979], [3.884, 4.867, 22.272], [2.471, 10.123, 21.786], [4.753, 0.923, 16.066], [10.202, 4.949, 19.335], [5.361, 5.816, 16.366], [9.991, 3.018, 14.258], [2.072, 4.991, 18.334], [8.718, 3.259, 18.204], [1.669, 0.126, 15.79], [7.684, 6.837, 19.761], [7.407, 1.805, 12.137], [6.021, 9.941, 18.062], [3.152, 5.518, 15.184], [4.939, 8.609, 18.722], [6.441, 8.103, 19.603], [4.484, 8.968, 15.116], [7.721, 9.964, 15.788]]}, "structure_after_r2SCAN": {"cell_angstrom": [10.5, 10.5, 29.0], "elements": "O O O O O O Si O Si Si Si O O O O O Si Si Si O O O O O O Si Si Si O O O Si O O O O Si O O O O Si O O O O Si Si O O Si Si O O Si O O O O O Si Si Si Si O O O Si O O O Si O O Hf O O Hf O Hf O O O Hf O Hf O O O O Hf O Hf Hf Hf Hf O O O O O O Hf O O O Hf O Hf O O O O Hf O O Hf Hf O O O Hf O O Hf O Hf O O O Hf Hf O O O Hf Hf O O O O Hf O O Tl Tl Tl O O Tl Al O O O Al O Tl Tl", "tags": "10111001101101000101001001100010000101111001000010001111001111100101010121112212222122111221211121121122211112112222121221122112211122122111222111111111111111", "positions_angstrom": [[7.914, 2.699, 9.763], [5.072, 6.774, 6.504], [3.95, 6.63, 10.516], [8.25, 4.213, 11.86], [0.278, 8.484, 12.063], [7.881, 7.636, 6.167], [1.552, 8.604, 6.509], [6.136, 7.899, 11.013], [3.025, 5.61, 9.692], [4.148, 9.952, 6.342], [7.347, 0.33, 11.547], [4.419, 6.995, 13.063], [2.979, 3.093, 6.411], [4.326, 2.2, 12.088], [3.766, 5.393, 8.234], [9.77, 1.144, 8.598], [4.413, 2.364, 6.642], [4.6, 7.671, 11.553], [8.202, 1.289, 9.002], [3.18, 4.139, 10.399], [1.189, 4.68, 7.993], [5.832, 3.13, 6.334], [10.144, 7.053, 14.2], [2.469, 7.542, 7.374], [9.342, 5.638, 5.446], [0.334, 7.024, 12.777], [4.259, 0.144, 11.852], [9.357, 4.074, 5.892], [6.7, 7.83, 8.358], [0.802, 9.751, 7.373], [1.512, 6.286, 9.74], [0.252, 5.694, 8.854], [4.373, 0.968, 5.794], [9.897, 6.681, 7.853], [2.63, 5.498, 5.911], [7.66, 6.043, 10.122], [3.447, 0.871, 8.796], [5.904, 10.362, 12.04], [0.333, 9.928, 10.004], [5.816, 3.886, 10.951], [9.844, 6.18, 11.837], [7.42, 2.819, 6.614], [1.883, 1.278, 8.612], [3.89, 4.518, 12.856], [0.444, 3.66, 5.804], [4.423, 2.023, 8.231], [1.805, 4.212, 6.536], [0.62, 0.262, 8.612], [8.699, 8.336, 10.16], [3.784, 10.035, 7.934], [9.432, 7.019, 6.313], [6.34, 7.835, 6.781], [3.813, 9.05, 11.641], [9.833, 4.76, 9.753], [7.261, 7.584, 9.876], [0.205, 5.246, 16.325], [8.34, 2.939, 5.206], [7.462, 1.465, 7.548], [1.837, 6.375, 12.808], [3.761, 0.616, 10.345], [4.294, 3.694, 11.494], [8.882, 5.344, 10.911], [3.247, 5.9, 13.493], [3.541, 6.37, 6.959], [8.438, 3.956, 7.29], [7.431, 0.204, 9.906], [2.795, 9.296, 5.636], [7.249, 3.162, 11.163], [5.598, 9.187, 6.216], [8.769, 10.144, 11.978], [0.24, 7.899, 5.77], [9.779, 9.213, 11.026], [7.614, 3.591, 21.55], [7.918, 5.442, 15.61], [9.95, 9.015, 18.241], [8.621, 10.616, 17.872], [7.613, 10.592, 21.55], [3.775, 1.837, 22.047], [3.323, 1.77, 19.784], [1.11, 7.086, 23.142], [7.658, 1.839, 23.507], [10.142, 7.088, 21.748], [10.141, 3.588, 21.75], [2.486, 3.661, 19.383], [2.405, 5.337, 23.518], [1.11, 3.586, 23.142], [6.056, 3.289, 17.598], [8.655, 1.85, 19.838], [0.66, 2.541, 16.438], [7.657, 5.339, 23.505], [6.364, 3.586, 23.137], [8.754, 8.862, 19.955], [9.027, 5.338, 22.034], [7.218, 3.482, 19.391], [9.445, 6.656, 15.995], [4.706, 1.642, 17.88], [-0.036, 1.837, 23.563], [0.574, 10.85, 18.432], [3.265, 3.192, 17.564], [5.218, 1.836, 23.568], [0.673, 3.066, 19.05], [3.742, 0.372, 13.414], [1.11, 10.586, 23.143], [-0.037, 5.338, 23.564], [2.364, 7.09, 21.561], [4.053, 7.596, 17.866], [2.752, 6.99, 19.212], [7.182, 5.486, 19.56], [9.825, 2.005, 17.852], [10.14, 10.586, 21.751], [5.969, 3.299, 14.63], [2.55, 3.032, 14.731], [4.888, 10.587, 21.755], [6.364, 7.086, 23.136], [2.405, 1.84, 23.519], [5.217, 8.836, 23.568], [4.273, 2.31, 14.213], [9.028, 1.837, 22.035], [6.06, 1.741, 19.578], [2.362, 3.591, 21.559], [7.615, 7.091, 21.55], [2.214, 10.397, 19.451], [1.241, 8.428, 19.092], [2.405, 8.839, 23.516], [3.777, 8.836, 22.045], [8.573, 2.062, 15.91], [7.3, 10.558, 19.42], [5.217, 5.337, 23.568], [7.656, 8.838, 23.504], [3.634, 5.311, 20.005], [7.309, 3.604, 16.028], [1.928, 4.179, 16.276], [-0.037, 8.836, 23.564], [4.888, 3.587, 21.755], [3.661, 8.907, 19.97], [6.364, 10.586, 23.137], [9.028, 8.837, 22.034], [8.699, 7.237, 18.025], [3.432, 10.373, 17.925], [10.116, 8.618, 16.361], [4.889, 7.086, 21.753], [3.775, 5.336, 22.046], [2.362, 10.593, 21.56], [4.607, 1.265, 15.892], [10.116, 5.334, 19.09], [5.214, 6.007, 16.447], [10.196, 2.859, 14.022], [2.018, 5.427, 18.138], [8.611, 3.676, 17.954], [1.688, 0.275, 15.686], [7.55, 7.26, 19.563], [7.371, 1.855, 12.105], [5.887, 10.387, 17.89], [3.014, 5.668, 15.075], [4.818, 9.057, 18.528], [6.325, 8.543, 19.397], [4.616, 9.3, 15.061], [7.808, 10.299, 15.52]]}, "run_times": ["melt and quench of 2 cells with the learned potential PET-MAD, 64 runs (158 atoms): 2,006 to 5,754 s each on 4 vCPUs (AMD EPYC, Intel Xeon).", "r²SCAN relaxation, 123 runs (158 atoms): 98 to 1,261 s each on 16 vCPUs (AMD EPYC, Intel Xeon).", "HSE06 single point, 4 runs (158 atoms): 378 to 661 s each on 16 vCPUs (AMD EPYC, Intel Xeon)."]}